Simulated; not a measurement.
{"formula": "Al2O3", "space_group": "R-3c", "property": "an insulator's gap by self-consistent GW, with excitons in the screening", "method": {"name": "QSGW with the vertex, starting from the crystal as relaxed in r²SCAN", "program": "VASP 6.6.1; our DFT code", "as_run": ["QSGW with the vertex, by VASP on top of our DFT code's G₀W₀, on the structure that r²SCAN relaxed in our DFT code, without spin–orbit coupling or phonons. Starting from HSE06, the levels and orbitals are iterated in both G and the screening, first plainly and then with the attraction between electrons and holes in the screening."], "by_quantity": ["band gap, least direct gap: QSGW with the vertex"], "in_general": "Quasiparticle self-consistent GW, with a vertex that adds the attraction between electrons and holes to its screening, and so removes most of plain QSGW's excess. A like method missed measured gaps by 0.3 eV on average over 101 crystals (Großmann and colleagues, 2025). Spin–orbit coupling and phonons, which both narrow gaps, are left out. Our DFT code calculates the first step and VASP the further cycles. Our own scripts extrapolate the first step in plane waves and k-points, add the cycles' change, corrected for their coarse mesh, and interpolate onto denser bands.", "caveats": ["The vertex's step is from 16 k-points, with 24 filled bands and 26 empty ones. The numerical error is about ±0.38 eV, its largest part from the vertex's bands and cycles."]}, "notes": ["QSGW with the vertex, by VASP on top of our DFT code's G₀W₀, on the structure that r²SCAN relaxed in our DFT code, without spin–orbit coupling or phonons. Starting from HSE06, the levels and orbitals are iterated in both G and the screening, first plainly and then with the attraction between electrons and holes in the screening.", "The attraction between electrons and holes makes the electrons screen more strongly, and that is what narrows the gap."], "caution": "Some of these results are doubtful; see the notes after them.", "structure": {"cell": {"a": 4.759, "c": 12.995}, "sites": [["Al", "12c", 0, 0, 0.1481], ["O", "18e", 0.3064, 0, 0.25]], "relaxed_in": "r²SCAN", "starting_structure": "a measured one from the Crystallography Open Database"}, "values": {"band_gap_by_QSGW_with_the_vertex_in_eV": 10.28, "least_direct_gap_by_QSGW_with_the_vertex_in_eV": 10.28}, "notes_on_the_results": {"notes": ["Band gap by QSGW with the vertex: 10.28 eV, direct, at Γ. Other k-points, in another valley or along a flat band, lie so near an edge in energy that whether the gap is direct is too close to tell.", "Between the two edge states HSE06 gives a gap of 8.10 eV, one step of GW from it gives 10.00, QSGW gives 11.02 and QSGW with the vertex gives 10.28."], "on_the_method": {"uncertainty_of_the_calculation": {"band gap": "0.38 eV"}}}, "run_times": {"this_calculation": ["Our DFT code, G₀W₀@HSE06 quasiparticle energies with their ground state, 2 runs (10 atoms, 217 bands, 100 eV screening cutoff): 65 s (3×3×3 k-mesh) and 2.7 min (4×4×4 k-mesh) on 4 vCPUs (Intel Xeon).", "Our DFT code, G₀W₀@r²SCAN quasiparticle energies with their ground state, 3 runs (10 atoms, 2×2×2 k-mesh): from 16 s (217 bands, 100 eV screening cutoff) to 5.2 min (849 bands, 260 eV screening cutoff) on 4 vCPUs (Intel Xeon), summing to 6.9 min.", "Our DFT code, G₀W₀@r²SCAN quasiparticle energies with their ground state (10 atoms, 2×2×2 k-mesh, 1,583 bands, 400 eV screening cutoff): 7.6 min on 16 vCPUs (Intel Xeon).", "Our DFT code, r²SCAN single point with band energies (10 atoms, 100 k-points, bands at 14 k-points): 3 s on 4 vCPUs (Intel Xeon)."]}}